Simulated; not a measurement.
{"formula": "Zr3RhAl3Si2", "space_group": "P-62m", "property": "orbital make-up of the electronic states", "method": {"name": "r²SCAN, with Löwdin's projections of the states", "program": "our DFT code", "known_error": "In our tests on 61 crystals, our DFT code and VASP agreed within 0.05 eV on a centre and 1 point on a share nine times in ten, but another choice of orbitals often changes a share by 10 to 60% of itself, and typically moves a centre by 0.1 eV, or by 0.3 for an early metal's d and 0.7 for a metal's p."}, "notes": ["Our DFT code projects the states on free atoms' orbitals, made orthogonal by Löwdin's method, and our own script averages over energy, so counts and shares are approximate.", "A shell's centre is the mean energy of the middle 80% of its filled states, over all its element's atoms, and its marks are the means around their 10% and 90% points. Its count includes its share of the bonds, so a formally empty shell has one too.", "Energies are from the Fermi level, and states are counted down to −12 eV, or −17 for Zr 4d, Al 3p and Si 3p. A shell may have gaps between its marks, so its centre is a mean and needn't be a level. Weight in a distant band can pull a mark far out, and the centre too.", "Densities of states are of both spins, and are converged to about 5%, except beside narrow peaks and in dips. Those at the Fermi level are averaged over about 0.1 eV, so beside a steep edge they take in its tail.", "The rest of the states lies in shells that aren't named, such as most elements' outer s, or in no orbital, as between the atoms. Most metals' empty p shells aren't projected on, so their neighbours' counts and shares take in part of that weight."], "values": {"filled_shells": {"Zr 4d": {"electrons_per_atom": 3.2, "centre_eV": -2.51, "lower_mark_eV": -6.3, "upper_mark_eV": -0.3}, "Rh 4d": {"electrons_per_atom": 8.5, "centre_eV": -3.39, "lower_mark_eV": -5.0, "upper_mark_eV": -1.7}, "Al 3p": {"electrons_per_atom": 2.2, "centre_eV": -4.0, "lower_mark_eV": -8.5, "upper_mark_eV": -1.1}, "Si 3p": {"electrons_per_atom": 3.0, "centre_eV": -3.75, "lower_mark_eV": -6.6, "upper_mark_eV": -1.9}}, "states_at_the_fermi_level_per_eV_per_atom": 0.58, "mean_states_per_eV_per_atom_in_ranges_from_the_fermi_level": {"−1.5 to 0 eV": 0.4, "−0.3 to 0 eV": 0.59, "0 to 0.3 eV": 0.56, "0 to 1.5 eV": 0.51}, "shares_at_the_fermi_level_percent": {"Zr 4d": 69, "Al 3p": 11, "Rh 4d": 7, "Si 3p": 5, "the rest": 8}, "states_at_the_fermi_level_per_eV_per_atom_of_its_element": {"Zr 4d": 1.18, "Rh 4d": 0.38, "Al 3p": 0.18, "Si 3p": 0.13}}, "structure": {"cell": {"a": 6.62, "c": 3.986}, "sites": [["Zr", "3f", 0.4251, 0, 0], ["Rh", "1a", 0, 0, 0], ["Al", "3g", 0.7599, 0, 0.5], ["Si", "2d", "1/3", "2/3", 0.5]], "relaxed_in": "r²SCAN", "starting_structure": "a calculated one from the Alexandria database"}, "ground_state": {"method": "r²SCAN", "program": "our DFT code", "energy_above_hull_meV_per_atom": 73, "magnetic_order": "none"}, "notes_on_the_results": {"notes": ["Within 1.5 eV of the Fermi level the density of states, per eV and atom and averaged over about 0.1 eV, is highest (0.65) at +1.00 eV. It stays above half of that from −0.68 to +1.38 eV. Within 1.5 eV of the Fermi level it is lowest (0.25) at −0.95 eV."]}, "run_times": {"this_property": ["Our DFT code, r²SCAN single point with density of states (9 atoms, 324 k-points, 2,448-point k-mesh for the density of states): 13 s on 16 vCPUs (AMD EPYC)."]}}